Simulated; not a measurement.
{"series": "The hops that limit the travel of guests between the sites in zinc-blende ZnSe, at the charge +3", "what_changes": "the guest", "about": "These values are gathered from the members' own records, and the series may have further members that aren't given here. A pair of members is compared in the methods that have both. The methods disagree on it if two put it in opposite orders, each by more than any stated margin, and it's otherwise too close to tell if one is within that margin. Signs are counted likewise. A percentage is null where the mean size is within the margin. Agreement between methods doesn't show that they're right.", "quantities": [{"quantity": "the migration volume, in Å³", "methods_and_checks": ["Plane-wave PAW DFT, from supercells' stresses, with each method on its own lattice. This kind missed its check against measurements. The main methods missed five measured migration volumes, all small, by 93% of their mean size on average. Only one was in a host with a gap, germanium, where r²SCAN has the right sign but over twice the size. No saddle's anisotropy was checked. A migration volume can depend on the supercell's size, mostly in oxides and Ge. In r²SCAN a larger supercell changed 13 of 77 migration volumes by over 10% and 0.5 Å³, with a median of 19% among those. Ten of them were among the 32 in oxides, and two among the five in Ge."], "members": [{"member": "an interstitial B", "note": "The atom that moves most is Zn.", "r²SCAN": -1.5, "HSE06": -1.3, "PBEsol": -5.9}, {"member": "an interstitial Ga", "note": "The atom that moves most is Zn. In its lowest form the added Ga has taken a site of Zn, and the atom between the sites is the Zn that it ousted.", "r²SCAN": 3.3, "HSE06": 5.0, "PBEsol": 1.2}, {"member": "an interstitial In", "note": "The atom that moves most is Zn. In its lowest form the added In has taken a site of Zn, and the atom between the sites is the Zn that it ousted.", "r²SCAN": -4.9, "HSE06": -4.2, "PBEsol": -6.1}, {"member": "an interstitial La", "note": "The atom that moves most is Zn.", "r²SCAN": 0.3, "HSE06": 1.8, "PBEsol": -0.7}, {"member": "an interstitial Mo", "note": "The atom that moves most is Zn.", "r²SCAN": 12.0, "HSE06": 13.5, "PBEsol": 11.0}, {"member": "an interstitial Sb", "note": "The atom that moves most is Zn."}, {"member": "an interstitial W", "r²SCAN": 12.7, "HSE06": 14.0, "PBEsol": 11.6}]}]}